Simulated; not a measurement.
{"formula": "Co3Cr4(PO4)6", "space_group": "P-1", "property": "dielectric response", "method": {"name": "r²SCAN+U (U = 2.3 eV on Co and 1 eV on Cr) finite displacements for the vibrations and the Born charges, by forces and Berry phases, and HSE06 perturbation theory for the electronic permittivity, at 0 K, in its magnetic order", "program": "dft", "known_error": "In our tests of this method on magnetic insulators in which HSE06 gave a value, most of them with a U, the electronic permittivity was typically 5% from the measured one (12 crystals, whose mean errors reached 10%), and the static one typically 7% (15, many measured at room temperature, whose mean errors reached 21%)."}, "notes": ["Perturbation theory here doesn't take r²SCAN with spin, so the electronic permittivity is HSE06's, on the same structure.", "The indices and the reflectance, at normal incidence, hold well below the gap and above the vibrations, and the polarisability is by Clausius and Mossotti's relation. A single permittivity is a mean over directions, and the single index and the reflectance follow from the mean electronic permittivity. The principal indices are listed lowest first, and the birefringence is their spread.", "Tensors have x along a and y in the plane of a and b, and a Born tensor is that of the atom at its site's listed position, with a row for each direction of the field. An element's sites are numbered in the structure's order.", "The listed frequencies are harmonic, at Γ and transverse, with each degenerate set given once. Stability away from Γ wasn't calculated.", "The remaining notes are on the crystal's structure and ground state.", "In our tests on oxides, the gap in r²SCAN with a U missed measured ones by 0.5 eV on average, and was about as often too wide as too narrow.", "r²SCAN+U can choose the wrong magnetic order, or give one to a crystal that really has none."], "values": {"static_permittivity": 7.62, "electronic_permittivity": 3.35, "ionic_permittivity": 4.26, "refractive_index": 1.83, "principal_refractive_indices": [1.802, 1.841, 1.847], "birefringence": 0.045, "reflectance_below_the_gap": 0.086, "electronic_polarisability_Å3_per_formula_unit": 42.0, "static_permittivity_tensor": [[7.76, 0.25, 0.11], [0.25, 7.34, -0.13], [0.11, -0.13, 7.74]], "electronic_permittivity_tensor": [[3.36, -0.01, -0.08], [-0.01, 3.39, -0.01], [-0.08, -0.01, 3.3]], "born_charges_e": [{"site": "Co1", "mean": 2.47, "tensor": [[2.18, -0.06, -0.05], [-0.22, 2.78, -0.03], [-0.19, -0.09, 2.45]]}, {"site": "Co2", "mean": 2.3, "tensor": [[2.4, -0.22, -0.14], [-0.13, 2.51, -0.05], [-0.18, -0.14, 1.99]]}, {"site": "Cr1", "mean": 3.54, "tensor": [[3.71, 0.02, -0.35], [0.1, 3.6, 0.27], [-0.27, 0.01, 3.29]]}, {"site": "Cr2", "mean": 3.44, "tensor": [[3.31, 0.14, -0.24], [0.18, 3.45, -0.37], [-0.22, -0.04, 3.55]]}, {"site": "P1", "mean": 4.01, "tensor": [[4.41, -0.16, 0.1], [-0.25, 3.45, -0.33], [0.11, -0.21, 4.16]]}, {"site": "P2", "mean": 4.09, "tensor": [[3.94, 0.19, 0.07], [-0.16, 4.18, 0.21], [0.29, 0.42, 4.15]]}, {"site": "P3", "mean": 4.2, "tensor": [[4.45, -0.11, -0.01], [0.15, 4.28, 0.03], [-0.06, -0.5, 3.87]]}, {"site": "O1", "mean": -1.88, "tensor": [[-1.94, 0.35, -0.41], [0.43, -1.68, 0.68], [-0.58, 0.76, -2.02]]}, {"site": "O2", "mean": -1.96, "tensor": [[-1.06, 0.12, 0.41], [-0.01, -1.96, 0.32], [0.42, 0.18, -2.84]]}, {"site": "O3", "mean": -1.65, "tensor": [[-1.44, 0.53, 0.26], [0.53, -2.03, -0.46], [0.27, -0.49, -1.48]]}, {"site": "O4", "mean": -1.87, "tensor": [[-2.72, -0.54, 0.22], [-0.43, -1.68, -0.14], [0.23, -0.16, -1.21]]}, {"site": "O5", "mean": -1.87, "tensor": [[-1.12, 0.19, 0.13], [0.32, -2.76, -1.1], [0.16, -1.19, -1.73]]}, {"site": "O6", "mean": -1.88, "tensor": [[-1.27, -0.31, 0.43], [-0.21, -1.7, -0.37], [0.46, -0.34, -2.67]]}, {"site": "O7", "mean": -1.94, "tensor": [[-3.39, 0.08, 0.91], [-0.05, -1.07, -0.03], [0.69, 0.03, -1.35]]}, {"site": "O8", "mean": -1.83, "tensor": [[-1.24, 0.08, -0.28], [0.04, -2.41, -0.48], [-0.24, -0.22, -1.85]]}, {"site": "O9", "mean": -2.03, "tensor": [[-2.8, 0.56, -0.49], [0.5, -1.49, 0.68], [-0.51, 0.68, -1.79]]}, {"site": "O10", "mean": -2.0, "tensor": [[-2.78, 0.04, -0.76], [0.13, -1.26, 0.32], [-0.6, 0.44, -1.98]]}, {"site": "O11", "mean": -1.99, "tensor": [[-1.15, -0.27, 0.14], [-0.35, -2.77, 1.26], [0.22, 1.42, -2.04]]}, {"site": "O12", "mean": -1.91, "tensor": [[-2.4, -0.66, 0.05], [-0.67, -2.05, -0.43], [-0.12, -0.63, -1.28]]}], "infrared_active_frequencies_cm-1": [123, 133, 140, 153, 158, 171, 181, 194, 202, 210, 217, 235, 241, 248, 261, 271, 281, 294, 309, 328, 331, 344, 367, 373, 389, 407, 425, 434, 443, 453, 477, 503, 539, 549, 557, 564, 580, 610, 626, 627, 649, 655, 908, 934, 940, 944, 966, 982, 995, 1011, 1096, 1140, 1178, 1221], "permittivity_that_each_adds": [0.08, 0.17, 0.04, 0.15, 0.01, 0.01, 0.18, 0.04, 0.04, 0.01, 0.03, 0.16, 0.0, 0.1, 0.02, 0.1, 0.13, 0.06, 0.1, 0.14, 0.04, 0.1, 0.21, 0.14, 0.2, 0.2, 0.12, 0.06, 0.16, 0.11, 0.02, 0.01, 0.01, 0.07, 0.01, 0.02, 0.02, 0.11, 0.09, 0.02, 0.01, 0.0, 0.3, 0.04, 0.07, 0.15, 0.05, 0.04, 0.02, 0.03, 0.04, 0.09, 0.11, 0.02], "other_optical_frequencies_cm-1": [116, 118, 123, 144, 152, 160, 175, 191, 200, 210, 222, 231, 242, 253, 257, 272, 284, 289, 294, 311, 326, 347, 364, 385, 389, 405, 415, 420, 436, 456, 472, 502, 528, 548, 573, 581, 589, 616, 620, 630, 642, 649, 927, 930, 944, 954, 975, 986, 991, 1017, 1100, 1130, 1188, 1237], "highest_polar_longitudinal_frequency_cm-1": 1273}, "structure": {"cell": {"a": 6.296, "b": 7.875, "c": 9.274, "alpha": 105.27, "beta": 108.17, "gamma": 101.89}, "sites": [["Co", "1a", 0, 0, 0], ["Co", "2i", 0.2982, 0.814, 0.2956], ["Cr", "2i", 0.05, 0.7155, 0.5233], ["Cr", "2i", 0.3807, 0.4586, 0.1086], ["P", "2i", 0.0953, 0.5963, 0.8337], ["P", "2i", 0.22, 0.1462, 0.7655], ["P", "2i", 0.3905, 0.2352, 0.3665], ["O", "2i", 0.0083, 0.1847, 0.6544], ["O", "2i", 0.0714, 0.548, 0.6543], ["O", "2i", 0.1212, 0.7925, 0.9171], ["O", "2i", 0.1204, 0.5351, 0.16], ["O", "2i", 0.2076, 0.9467, 0.7028], ["O", "2i", 0.2205, 0.2003, 0.9399], ["O", "2i", 0.2474, 0.2875, 0.4652], ["O", "2i", 0.2657, 0.0374, 0.2373], ["O", "2i", 0.3159, 0.5428, 0.9185], ["O", "2i", 0.3709, 0.7595, 0.5087], ["O", "2i", 0.4459, 0.3699, 0.283], ["O", "2i", 0.4517, 0.2679, 0.7693]], "relaxed_in": "r²SCAN+U (U = 2.3 eV on Co and 1 eV on Cr)", "starting_structure": "a calculated one from the Materials Project"}, "ground_state": {"method": "r²SCAN+U", "program": "dft", "energy_above_hull_meV_per_atom": 0, "magnetic_order": "antiferromagnetic"}, "notes_on_the_results": {"notes": ["Of the 4.26 that the ions add to the mean permittivity, 0.30 comes from the vibration at 908 cm⁻¹ (kinetic energy 63% O and 37% P). The lowest vibration that adds 0.1 or more is at 133 cm⁻¹ (49% Co and 37% O), and adds 0.17. The polar vibrations' mean frequency, weighted by what each adds and taken over inverse squares, is 293 cm⁻¹. That leaves out those under 133 cm⁻¹, which together add only 0.08.", "The lowest optical vibration's kinetic energy is 52% O and 30% Co, and the highest one's 63% O and 37% P.", "The structure's symmetry forbids piezoelectricity.", "For comparison, the crystal was relaxed again and calculated wholly in PBEsol, with a U of 3.32 eV on Co and 2.8 eV on Cr. Its volume there is 0.4% smaller. Its gap on the k-mesh is then 2.25 eV. That gives a mean electronic permittivity of 3.97 and a static one of 8.37, with the lowest vibration at 113 cm⁻¹. That relaxation, and any run in PBEsol with phonons or Berry phases, count in this record's times, but not in its values."]}, "run_times": {"this_property": ["r²SCAN+U finite-difference Γ-point phonons with their ground state (74 atoms, 24 k-points, spin-polarised): 4.3 h on 16 vCPUs (AMD EPYC).", "r²SCAN+U single point with Berry-phase polarisation, 112 runs (74 atoms, 45 k-points, spin-polarised): 1.7 to 4.7 min each on 16 vCPUs (AMD EPYC), summing to 6.6 h.", "HSE06 single point (74 atoms, 6 k-points, spin-polarised): 73 min on 16 vCPUs (AMD EPYC).", "HSE06 DFPT permittivity and Born charges with their ground state (74 atoms, 6 k-points, further k-points of its own for the field's response, spin-polarised): 23 min on 32 vCPUs (AMD EPYC).", "PBEsol+U single point, 3 runs (74 atoms, spin-polarised): from 20 s (12 k-points) to 1.8 min (60 k-points) on 16 vCPUs (AMD EPYC), summing to 2.6 min.", "PBEsol+U search for the lowest filling of the orbitals (74 atoms, 4 k-points, spin-polarised, light settings): 3.0 min on 16 vCPUs (AMD EPYC).", "PBEsol+U relaxation (74 atoms, 12 k-points, spin-polarised, 6 steps): 34 s on 16 vCPUs (AMD EPYC).", "PBEsol+U single point with band energies, 2 runs (74 atoms, 60 k-points, spin-polarised): 2.0 min (bands at 24 k-points) and 3.4 min (bands at 90 k-points) on 16 vCPUs (AMD EPYC).", "PBEsol+U DFPT Γ-point phonons, permittivity and Born charges with their ground state (74 atoms, 24 k-points, further k-points of its own for the field's response, spin-polarised): 2.2 h on 16 vCPUs (AMD EPYC).", "Together these used 246 vCPU-hours."]}}